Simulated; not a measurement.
{"title": "Selective deposition: a molecule's loss from a full layer of AcOH [acetic acid] on methylated amorphous SiO₂ (a model of SiOCH), with 2.8 Si–CH₃ and 1.4 OH per nm², by N₂H₄ [hydrazine]", "notation": "A star marks what is bound to the surface. Where an atom or a bond is called the face's, it may be the layer's.", "scope": "Only a few sorts of loss were searched, and “the by-product” is whatever leaves the layer. No other isomer of what leaves was searched.", "series": [{"series": "Selective deposition: a molecule's loss from a layer of AcOH [acetic acid] on each surface, by N₂H₄ [hydrazine]", "what_changes": "the surface"}, {"series": "Selective deposition: a molecule's loss from a layer of each inhibitor on methylated amorphous SiO₂ (a model of SiOCH), with 2.8 Si–CH₃ and 1.4 OH per nm², by N₂H₄ [hydrazine]", "what_changes": "the inhibitor"}, {"series": "Selective deposition: a molecule's loss from a layer of AcOH [acetic acid] on methylated amorphous SiO₂ (a model of SiOCH), with 2.8 Si–CH₃ and 1.4 OH per nm², by each co-reactant", "what_changes": "the co-reactant"}], "method": {"slab": "The slab was cut from a glass that the learned potential PET-MAD-S 1.6 quenched from the melt, and that r²SCAN+rVV10 relaxed to zero stress. Its lower part is held, and the cut bonds there are capped with H or OH. That potential chose which silanols to condense, and CH₃ then took the place of four of the six OH that were left. One OH lies in the open, and the other is sheltered, on a Si that also bears a CH₃. r²SCAN+rVV10 relaxed that, and found none of a learned potential's annealed forms lower. It carries a layer of C₂H₃O₂ from AcOH, held by O–Si bonds, in place of some of the face's OH (AcOH + OH* → C₂H₃O₂* + H₂O), with 1 in the cell, or 0.7 per nm². Learned potentials proposed that packing, and it's full by our own criterion. For each sort of loss up to three molecules were tried, from the half that the potential finds better held (or the nearest pairs, for a disulfide), and the easiest is given. A weaker one may go sooner, and the last ones later. For this record DFT relaxed all but the 34 held atoms of the slab's 114 (Si₂₉C₆H₂₂O₅₇), in a periodic cell of 12.05 by 12.04 Å at 91° (1.45 nm²) that is 27.5 Å high.", "dft": "Plane-wave PAW DFT, with a cutoff of 540 eV (around which the plane waves fade out), the Γ point alone, Gaussian smearing of 0.01 eV and a dipole correction. Each gas is one molecule in a box, at the same cutoff. Structures were converged on r²SCAN+rVV10's own forces, to 0.03 eV/Å unless a doubt says otherwise, by our optimiser, in which a learned potential only chooses the next point. Each energy is then a single point with a search for lower electronic states, magnetic ones included. The values in HSE06-D3(BJ), optB88-vdW, rev-vdW-DF2 and ωB97M-V are such single points on r²SCAN+rVV10's structures, and not those methods' own minima or saddles.", "search_for_poses": "The bound state is the lowest unreacted one that the searches for reactions met, so only places near the reacting sites were tried.", "search_for_reactions": "The sorts of reaction were chosen by rule, from the molecule's groups and the face's sites. Each was searched with the potential PET-MAD (PET-MAD-S 1.6, learned from r²SCAN without spin), with D3(BJ) added, from many docked starts at a few sites of each kind, by climbing from half-made bonds and by driving them. DFT followed the likeliest paths of the likeliest sorts, going by their tops and by how firmly their products are held. A product is its own path's, and a lower one may lie at another site. A saddle has a negative curvature in DFT, and was followed down on both sides. No barrier was searched for between the gas, the bound state and a path's own start. A lower path, or another reaction altogether, may exist.", "warnings": "The optimiser's points go through the program's interface for dynamics, which can warn of a trajectory's energy whenever the search jumps to an unrelated structure. A real change of electronic state at a given structure shows against its single point, and is then listed as a doubt.", "states": "All of these are r²SCAN+rVV10's, unless a key names another method. An atom's number is its place in the cell, and a bonded neighbour is any atom within about 1.3 times the sum of the covalent radii, which at a saddle can be a mere contact. Energies count from the surface before the step, with any arriving gas far away. An imaginary wavenumber is from DFT's curvature along a direction that the optimiser's model gave, so its size is a lower limit. A slab's gap and edges are those of the whole thin slab at its k-points, surface states and underside included, so they aren't the material's own. Where a molecule has no bound empty level, its LUMO is a state of its box. The dipole is the whole cell's, and is positive where its positive end is on top. Lists of vibrations hold the other atoms still, and so can give a smaller imaginary one. Positions are those of the molecule and the atoms that hold it, with the vacuum along +z."}, "known_errors": ["This method's transition states missed our check against measurements: r²SCAN+rVV10 put 18 of 19, mostly of small molecules on silicon and metals, lower against the gas than experiments do, and was off by 0.38 eV on average (76% of their mean size, or 3.7 decades in a rate at 250 °C), and rev-vdW-DF2 by 0.30 eV (59%). A second check judged r²SCAN+rVV10's mean errors by pass marks that we fixed beforehand. Its measurements are mostly of small molecules, and its desorptions mostly of weakly bound ones, near 200 K. The 55 free-energy barriers to desorption from metals were 22% off, mostly too high, which passes, but is no better than guessing one value for all (rev-vdW-DF2 was 30% off, mostly too low, and misses). Without Au and Ag r²SCAN+rVV10's error is 32%, which would miss. The 31 on bare oxides and graphite were 18% off, which passes (rev-vdW-DF2 was 29% off, and misses). The 20 prefactors of desorption were 1.5 decades off, mostly too high, which only just passes, but is no better than guessing one value for all. The 16 free-energy barriers to a first reaction on metals were 26% off, mostly too low, which misses (rev-vdW-DF2 was 26% off, mostly too low, and misses). The 14 free-energy barriers to a layer's decomposition on metals were 51% off, mostly too high, which misses, and is no better than guessing one value for all (rev-vdW-DF2 was 50% off, and misses). The worst was four times too high, in a perfect layer that left its fragments no free site, and 3 more layers gave no value. The 10 chances that a precursor reacts at a collision were 4.2 decades off, too high in 8, which misses, and is no better than guessing one value for all (rev-vdW-DF2 was 4.0 decades off, too high in 8, and misses). About half of those references are our estimates from the dose that saturates a face, whereas the calculation is for its best site. The 12 chances that H₂ or CH₄ reacts at a collision with a metal were 1.6 decades off, too high in 12, which passes (rev-vdW-DF2 was 1.0 decades off, too high in 10, and passes). The 43 full layers' densities were 27% off, which misses. On metals the outcome was right for 42 of 43 molecules that react on heating, and 18 of 27 that leave whole, which misses. Another 5 of its slowest cases hadn't ended. No rate was checked for a precursor of Mo, Ru or Hf, on a native oxide, or for any precursor on a layer.", "Outside the rates, energies are electronic ones, extrapolated to no smearing, with no zero-point, thermal or entropy terms and no spin–orbit coupling. They hold for this slab and coverage, and the slab's size wasn't varied for this case.", "The layer is one small, perfect patch, and its neighbours' rearranging adds noise to every energy. A molecule beside a gap, a step or an earlier loss may go much sooner. One that has made further bonds to the face or to its neighbours, which this layer leaves out, may go much later.", "These are calculated steps on ideal slabs, and no forecast of whether or where a film grows, even where the methods agree. A rule that we built on such steps called 22 of 50 published cases of selective deposition rightly (44%), where always saying “no selectivity” gets 25.", "The SiOCH slab may not be in its lowest form. "], "doubts": ["This is one patch of 1.5 nm² of one glass, whose sites differ from each other and from other patches'. It has strained small rings, and hollows about 5 Å deep. Its methyls are all on top, where a real low-k film also has them inside, and often pores."], "binding": {"value": {"quantity": "adsorption energy, which is negative where it binds. With its sign turned it's the barrier to desorption, if none lies in the way of adsorption", "eV": {"r²SCAN+rVV10": -0.57, "HSE06-D3(BJ)": -0.52, "optB88-vdW": -0.6, "rev-vdW-DF2": -0.54, "ωB97M-V": -0.48}, "agreement": "The slab's 5 methods with dispersion agree on the sign, and span 0.12 eV, or 21% of r²SCAN+rVV10's value."}, "held_by": "1 bond between its N and the face's Si and 1 hydrogen bond between its H and the face's O", "shortest_distances_Å": {"its N to the face's Si": 2.0, "its H to the face's O": 1.96}, "states": {"the surface alone": {"bonded_neighbours_Å": {"Si71": "O78 1.60, O65 1.61, O66 1.63, O110 1.66"}, "bader_charges_e": {"Si71": 3.35}, "gap_eV": {"r²SCAN+rVV10": 5.8, "HSE06-D3(BJ)": 6.88}, "band_edges_from_the_vacuum_eV": {"r²SCAN+rVV10": {"highest_filled": -6.81, "lowest_empty": -1.01}, "HSE06-D3(BJ)": {"highest_filled": -7.73, "lowest_empty": -0.85}}, "dipole_e_Å": 0.18}, "the free molecule": {"bonded_neighbours_Å": {"N115": "H118 1.01, H117 1.02, N116 1.43", "H118": "N115 1.01"}, "bader_charges_e": {"N115": -0.69, "H118": 0.35}, "homo_lumo_gap_eV": {"r²SCAN+rVV10": 5.77, "HSE06-D3(BJ)": 6.32}}, "the bound molecule": {"bonded_neighbours_Å": {"Si71": "O78 1.66, O65 1.67, O66 1.67, O110 1.72, N115 2.00", "N115": "H117 1.02, H118 1.03, N116 1.45, Si71 2.00", "H118": "N115 1.03"}, "bader_charges_e": {"Si71": 3.34, "N115": -0.91, "H118": 0.45, "sum over the atoms from the gas": 0.04}, "gap_eV": {"r²SCAN+rVV10": 5.24, "HSE06-D3(BJ)": 6.24}, "dipole_e_Å": -0.04}}, "vibrations": {"method": "r²SCAN+rVV10, harmonic, with imaginary wavenumbers written as negative", "moving_atoms": "H4N2OSi", "zero_point_energy_less_the_reactants_eV": 0.11, "wavenumbers_per_cm": [3525, 3506, 3440, 3325, 1677, 1616, 1484, 1316, 1177, 1129, 1123, 970, 760, 663, 583, 539, 447, 441, 280, 254, 240, 211, 127, 91]}, "positions_Å": "O65 10.65 1.66 13.42; O66 10.66 -0.87 13.91; Si71 10.39 0.60 14.68; O78 8.87 1.19 15.01; O110 11.87 1.08 15.40; N115 10.07 -0.44 16.36; N116 10.90 -1.56 16.75; H117 9.11 -0.77 16.38; H118 10.14 0.26 17.10; H119 11.85 -1.20 16.77; H120 10.89 -2.21 15.97"}, "reactions": [{"sort": "the group's replacement by the co-reactant", "equation": "C₂H₃O₂* + N₂H₄ → AcOH + NHNH₂*", "reacting_bonds": {"where_the_path's_search_began": "at a Si atom bonded to four O, for the first molecule that was tried", "bonds_to_form": ["H117–O110", "N115–Si71"], "bonds_to_break": ["N115–H117", "O110–Si71"]}, "outcome": "One saddle was found on the path.", "doubts": ["Some of these results are doubtful; see the notes after them."], "values": [{"quantity": "barrier, from the bound molecule to the highest saddle", "eV": {"r²SCAN+rVV10": 0.8, "HSE06-D3(BJ)": 0.82, "optB88-vdW": 0.78, "rev-vdW-DF2": 0.77, "ωB97M-V": 0.88}, "agreement": "The slab's 5 methods with dispersion span 0.11 eV, or 14% of r²SCAN+rVV10's value."}, {"quantity": "energy of the highest saddle, from the reactants apart", "eV": {"r²SCAN+rVV10": 0.23, "HSE06-D3(BJ)": 0.3, "optB88-vdW": 0.19, "rev-vdW-DF2": 0.23, "ωB97M-V": 0.4}, "agreement": "The slab's 5 methods with dispersion agree on the sign, and span 0.21 eV, or 91% of r²SCAN+rVV10's value."}, {"quantity": "reaction energy with all the products on the surface, from the reactants apart", "eV": {"r²SCAN+rVV10": -0.08, "HSE06-D3(BJ)": -0.07, "optB88-vdW": -0.15, "rev-vdW-DF2": -0.06, "ωB97M-V": -0.04}, "agreement": "The slab's 5 methods with dispersion agree on the sign, and span 0.11 eV, about a value near zero."}, {"quantity": "reaction energy with the by-product in the gas, from the reactants apart", "eV": {"r²SCAN+rVV10": 0.42, "HSE06-D3(BJ)": 0.37, "optB88-vdW": 0.41, "rev-vdW-DF2": 0.34, "ωB97M-V": 0.44}, "agreement": "The slab's 5 methods with dispersion agree on the sign, and span 0.10 eV, or 24% of r²SCAN+rVV10's value."}, {"quantity": "desorption energy of the by-product, which includes the surface's relaxation afterwards, with no barrier searched for", "eV": {"r²SCAN+rVV10": 0.5, "HSE06-D3(BJ)": 0.44, "optB88-vdW": 0.56, "rev-vdW-DF2": 0.39, "ωB97M-V": 0.48}, "agreement": "The slab's 5 methods with dispersion agree on the sign, and span 0.17 eV, or 34% of r²SCAN+rVV10's value."}], "states": [{"state": "the path's start", "is": "a minimum", "energy_eV": -0.44, "lengths_Å": {"H117–O110": 2.81, "N115–Si71": 2.05, "N115–H117": 1.02, "O110–Si71": 3.17}, "other_bonds_since_the_reactants": "Si71–O111 formed"}, {"state": "the saddle", "is": "a saddle", "energy_eV": 0.23, "lengths_Å": {"H117–O110": 1.19, "N115–Si71": 1.82, "N115–H117": 1.3, "O110–Si71": 3.33}, "angles_deg": {"N115–H117–O110": 161, "Si71–O110–H117": 39, "H117–N115–Si71": 106, "O110–Si71–N115": 46}, "imaginary_wavenumber_per_cm": 542, "bonded_neighbours_Å": {"Si71": "O65 1.64, O66 1.65, O78 1.66, O111 2.21, N115 1.82", "O110": "H117 1.19, C109 1.28", "N115": "H118 1.02, H117 1.30, N116 1.44, Si71 1.82", "H117": "O110 1.19, N115 1.30"}, "bader_charges_e": {"Si71": 3.3, "O110": -1.22, "N115": -1.1, "H117": 0.58}, "gap_eV": {"r²SCAN+rVV10": 5.45, "HSE06-D3(BJ)": 6.47}, "dipole_e_Å": -0.02, "other_bonds_since_the_reactants": "Si71–O111 formed"}, {"state": "the path's end", "is": "a minimum", "energy_eV": -0.08, "lengths_Å": {"H117–O110": 1.0, "N115–Si71": 1.74, "N115–H117": 1.75, "O110–Si71": 3.84}, "bonded_neighbours_Å": {"Si71": "O78 1.62, O65 1.62, O66 1.64, N115 1.74", "O110": "H117 1.00, C109 1.33", "N115": "H118 1.01, N116 1.44, Si71 1.74", "H117": "O110 1.00"}, "bader_charges_e": {"Si71": 3.32, "O110": -1.2, "N115": -1.19, "H117": 0.61}, "gap_eV": {"r²SCAN+rVV10": 5.26, "HSE06-D3(BJ)": 6.3}, "dipole_e_Å": -0.04}, {"state": "the surface after the step", "is": "a minimum", "lengths_Å": {"N115–Si71": 1.68}, "bonded_neighbours_Å": {"Si71": "O78 1.62, O65 1.63, O66 1.65, N115 1.68", "N115": "H118 1.01, N116 1.42, Si71 1.68"}, "bader_charges_e": {"Si71": 3.32, "N115": -1.23}, "gap_eV": {"r²SCAN+rVV10": 4.88, "HSE06-D3(BJ)": 5.87}, "band_edges_from_the_vacuum_eV": {"r²SCAN+rVV10": {"highest_filled": -6.31, "lowest_empty": -1.43}, "HSE06-D3(BJ)": {"highest_filled": -7.1, "lowest_empty": -1.23}}, "dipole_e_Å": -0.15}, {"state": "the leaving gas", "is": "a molecule of C₂H₄O₂", "lengths_Å": {"H117–O110": 0.97}, "bonded_neighbours_Å": {"O110": "H117 0.97, C109 1.36", "H117": "O110 0.97"}, "bader_charges_e": {"O110": -1.15, "H117": 0.59}, "homo_lumo_gap_eV": {"r²SCAN+rVV10": 6.05, "HSE06-D3(BJ)": 7.23}}], "vibrations_at_its_top": {"method": "r²SCAN+rVV10, harmonic, with imaginary wavenumbers written as negative", "moving_atoms": "C2H7N2O2Si", "zero_point_energy_less_the_reactants_eV": -0.03, "wavenumbers_per_cm": [3544, 3464, 3450, 3155, 3116, 3045, 1803, 1684, 1625, 1487, 1474, 1463, 1428, 1417, 1369, 1312, 1149, 1058, 1033, 943, 939, 904, 833, 699, 641, 618, 603, 536, 419, 390, 342, 253, 228, 211, 193, 130, 119, 110, 88, 66, 42, -551]}, "positions_Å": {"the saddle": "O65 10.76 1.82 13.46; O66 10.64 -0.84 13.89; Si71 10.41 0.65 14.55; O78 8.81 1.02 14.73; C108 14.59 1.96 15.54; C109 13.16 1.55 15.70; O110 12.55 1.95 16.76; O111 12.60 0.83 14.83; H112 15.22 1.07 15.55; H113 14.89 2.63 16.33; H114 14.73 2.43 14.56; N115 10.67 0.41 16.34; N116 9.59 0.26 17.28; H117 11.54 1.31 16.70; H118 11.26 -0.41 16.45; H119 8.77 -0.06 16.77; H120 9.36 1.19 17.61", "the surface after the step": "O65 10.74 1.79 13.44; O66 10.60 -0.83 13.88; Si71 10.30 0.66 14.52; O78 8.76 1.04 14.84; N115 11.16 0.71 15.97; N116 10.91 1.64 17.02; H118 11.85 0.03 16.23; H119 9.92 1.58 17.27; H120 11.08 2.58 16.69"}, "notes_on_the_results": {"doubts": ["At the path's start Si71–O110 parted already. No saddle was located for that, and one may lie higher."]}}], "rates": {"about": "Rates are by transition-state theory, from each named method's energies on r²SCAN+rVV10's structures, with a value for each temperature. The spread is the range of the methods' logarithms. rev-vdW-DF2 and optB88-vdW are close kin, so their agreement shows little. Gases are ideal, with their translation, rigid rotation, symmetry number and spin. Calculated vibrations are r²SCAN+rVV10's harmonic ones, of the whole molecule and of the surface's light atoms that it engages. A small imaginary one counts as real, and any under 50 cm⁻¹ is raised to that. Every site is taken to cover 0.2 nm², to match the calculated one, to ignore its neighbours and to trap each molecule that strikes it while it's empty. Desorption follows from that by detailed balance. “At once” marks a constant over kT/h, about 10¹³ s⁻¹, where this theory fails and no spread is given. A reaction's rate is how fast an unreacted site is converted for good, if that were its only reaction. A layer's group that leaves as a molecule counts as lost only once it's in the gas. The rate includes the wait for a molecule, so it can't exceed the collisions, and methods that all reach that limit may still differ on the barrier. Tunnelling, other conformers and a weakly bound molecule's free gliding are left out, so the spread isn't the whole error. These are single steps on an ideal face, and not rates of growth.", "celsius": [150, 250, 350, 450], "gas_pressure_Pa": 10, "log10_collisions_with_a_site_per_second": [4.7, 4.6, 4.6, 4.5], "the_whole_molecule": {"vibrations": "calculated", "entropy_of_adsorption_J_per_mol_K_at_250_C_and_1_bar": -169, "desorption": {"log10_rate_constant_per_second": {"r²SCAN+rVV10": [12.0, "at once", "at once", "at once"], "rev-vdW-DF2": [12.4, "at once", "at once", "at once"], "optB88-vdW": [11.7, 12.8, "at once", "at once"], "HSE06-D3(BJ)": [12.6, "at once", "at once", "at once"], "ωB97M-V": ["at once", "at once", "at once", "at once"]}}, "log10_share_of_sites_taken_if_it_did_not_react": {"r²SCAN+rVV10": [-7.4, -8.4, -9.1, -9.6], "rev-vdW-DF2": [-7.7, -8.7, -9.4, -9.8], "optB88-vdW": [-7.0, -8.2, -8.9, -9.4], "HSE06-D3(BJ)": [-7.9, -8.9, -9.5, -9.9], "ωB97M-V": [-8.4, -9.3, -9.8, -10.2], "spread": [1.4, 1.1, 0.9, 0.8]}}, "reactions": [{"equation": "C₂H₃O₂* + N₂H₄ → AcOH + NHNH₂*", "vibrations": "calculated", "over_its_transition_state_from_the_bound_molecule": {"log10_prefactor_per_second_at_250_C": 12.6, "arrhenius_activation_energy_eV_at_250_C": {"r²SCAN+rVV10": 0.68, "rev-vdW-DF2": 0.65, "optB88-vdW": 0.66, "HSE06-D3(BJ)": 0.71, "ωB97M-V": 0.76}, "log10_rate_constant_per_second": {"r²SCAN+rVV10": [4.6, 6.1, 7.2, 7.9], "rev-vdW-DF2": [4.9, 6.4, 7.4, 8.1], "optB88-vdW": [4.7, 6.2, 7.3, 8.0], "HSE06-D3(BJ)": [4.2, 5.8, 6.9, 7.7], "ωB97M-V": [3.6, 5.3, 6.5, 7.3], "spread": [1.3, 1.1, 0.9, 0.8]}}, "log10_reverse_rate_constant_per_second": {"r²SCAN+rVV10": [9.3, 9.8, 10.1, 10.4], "rev-vdW-DF2": [9.5, 10.0, 10.3, 10.5], "optB88-vdW": [8.9, 9.4, 9.8, 10.1], "HSE06-D3(BJ)": [8.4, 9.1, 9.5, 9.9], "ωB97M-V": [7.7, 8.5, 9.0, 9.4], "spread": [1.8, 1.5, 1.3, 1.1]}, "desorption_of_its_by_product": {"log10_rate_constant_per_second": {"r²SCAN+rVV10": [12.7, "at once", "at once", "at once"], "rev-vdW-DF2": ["at once", "at once", "at once", "at once"], "optB88-vdW": [11.9, 13.0, "at once", "at once"], "HSE06-D3(BJ)": ["at once", "at once", "at once", "at once"], "ωB97M-V": ["at once", "at once", "at once", "at once"]}}, "log10_chance_that_a_colliding_molecule_reacts_before_it_leaves": {"r²SCAN+rVV10": [-7.5, -6.9, -6.6, -6.2], "rev-vdW-DF2": [-7.5, -6.9, -6.5, -6.2], "optB88-vdW": [-7.0, -6.5, -6.2, -5.9], "HSE06-D3(BJ)": [-8.4, -7.7, -7.2, -6.8], "ωB97M-V": [-9.5, -8.6, -7.9, -7.4], "spread": [2.5, 2.1, 1.7, 1.5]}, "log10_rate_per_site_per_second": {"r²SCAN+rVV10": [-2.8, -2.3, -2.0, -1.7], "rev-vdW-DF2": [-2.8, -2.3, -2.0, -1.7], "optB88-vdW": [-2.3, -1.9, -1.6, -1.4], "HSE06-D3(BJ)": [-3.7, -3.1, -2.6, -2.2], "ωB97M-V": [-4.9, -4.0, -3.4, -2.9], "spread": [2.6, 2.1, 1.8, 1.5]}}]}, "run_times": ["r²SCAN+rVV10 relaxation, with the learned potential PET-MAD choosing the steps, 6 runs (112 to 120 atoms): 36 to 105 s each on 16 vCPUs (AMD EPYC, Intel Xeon).", "r²SCAN+rVV10 single point, with a search for lower electronic states, 9 runs (112 to 120 atoms): 41 to 90 s each on 16 vCPUs (AMD EPYC, Intel Xeon).", "r²SCAN+rVV10 relaxation of a molecule in the DFT code, with the learned potential PET-MAD choosing the steps, 2 runs (6 to 8 atoms): 16 to 17 s each on 8 vCPUs (AMD EPYC).", "r²SCAN+rVV10 single point of a molecule in the DFT code, with a search for lower electronic states, 2 runs (6 to 8 atoms): 14 to 16 s each on 8 vCPUs (AMD EPYC).", "search for the step's paths with the learned potential PET-MAD and D3(BJ) (120 atoms): 5,869 s on 32 vCPUs (Intel Xeon).", "r²SCAN+rVV10 search for saddles and their ends in the DFT code, with the learned potential PET-MAD choosing the steps (120 atoms): 498 s on 16 vCPUs (AMD EPYC).", "anneals by molecular dynamics, and relaxations with a learned potential, and not DFT (112 atoms): 66 s on one shared H100.", "rev-vdW-DF2 single point of a molecule in the DFT code, with a search for lower electronic states, 2 runs (6 to 8 atoms): 13 to 16 s each on 8 vCPUs (AMD EPYC).", "optB88-vdW single point of a molecule in the DFT code, with a search for lower electronic states, 2 runs (6 to 8 atoms): 11 to 15 s each on 8 vCPUs (AMD EPYC).", "HSE06-D3(BJ) single point of a molecule in the DFT code, with a search for lower electronic states, 2 runs (6 to 8 atoms): 13 to 17 s each on 8 vCPUs (AMD EPYC).", "ωB97M-V single point of a molecule in the DFT code, with a search for lower electronic states, 2 runs (6 to 8 atoms): 34 to 47 s each on 8 vCPUs (AMD EPYC).", "rev-vdW-DF2 single point, with a search for lower electronic states (114 atoms): 50 s on 16 vCPUs (AMD EPYC).", "optB88-vdW single point, with a search for lower electronic states (114 atoms): 42 s on 16 vCPUs (AMD EPYC).", "HSE06-D3(BJ) single point, with a search for lower electronic states (114 atoms): 13 s on one H200.", "ωB97M-V single point, with a search for lower electronic states (114 atoms): 29 s on one H200.", "rev-vdW-DF2 single points on 4 structures in the DFT code, with a search for lower electronic states (120 atoms): 160 s on 16 vCPUs (AMD EPYC).", "optB88-vdW single points on 4 structures in the DFT code, with a search for lower electronic states (120 atoms): 141 s on 16 vCPUs (AMD EPYC).", "HSE06-D3(BJ) single points on 4 structures in the DFT code, with a search for lower electronic states (120 atoms): 745 s on 16 vCPUs (AMD EPYC).", "ωB97M-V single points on 4 structures in the DFT code, with a search for lower electronic states (120 atoms): 1,686 s on 16 vCPUs (AMD EPYC).", "r²SCAN+rVV10 force constants by finite differences in the DFT code, 6 runs (112 to 120 atoms): 160 to 1,653 s each on 16 vCPUs (AMD EPYC, Intel Xeon).", "r²SCAN+rVV10 force constants by finite differences in the DFT code, 2 runs (6 to 8 atoms): 100 to 165 s each on 8 vCPUs (AMD EPYC)."]}